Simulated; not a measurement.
{"property": "binding of a point defect to a dislocation", "host": "Si", "host_structure": "diamond-cubic", "dislocation": "perfect 60° dislocation", "burgers_vector": "1/2⟨110⟩, 3.85 Å long", "line": "⟨110⟩", "glide_plane": "{111}", "form": "glide set, with a 5/7 ring and its core atoms paired along the line (rings as seen along the line)", "defect": "Cr in place of Si", "series": ["Substitutes for Si, and its vacancy, at the perfect 60° dislocation (glide set) in Si, by defect", "Cr in place of Si at the dislocations of Si, by dislocation", "Substitutional Cr at the perfect 60° dislocation (glide set) in diamond-cubic elements, by host"], "definition": "The defect's energy in the perfect crystal less that at its best place found at the core, each over the same cell without it, so that a positive value means attraction. The defect is defined by the atoms added and removed, and may take any shape. The main value has the Fermi level at the middle of each method's own gap, and on each side the charge that HSE06 makes stable there, among those found. The cores' own bands keep their filling.", "cell": "A periodic cell of 576 atoms, 15.4 Å long along the line, has two straight dislocations of opposite sign. Each lies 18 Å from the nearest other, and the cell was strained to cancel its mean stress, except along the line. They were begun undissociated, and the cell is too small for widely split partials. One dislocation takes the defect.", "method": "Plane-wave PAW DFT in our DFT code, at 0 K, with no vibrations or spin–orbit coupling. Every run has a cutoff of 330 eV (the middle of its fade, and below the program's default for many elements) and Gaussian smearing of 0.01 eV. r²SCAN relaxed the structures, at its own lattice. The values in HSE06 and a dielectric-dependent r²SCAN hybrid (8.5% exact exchange, which is 1/ε∞ in r²SCAN) are single points on those. Each supercell's energy follows our DFT code's search for lower electronic states, magnetic ones included. The reference is a perfect supercell of 576 atoms with the same length along the line. Forces are under 0.02 eV/Å, at the k-point (¼, ¼, ¼). Charged cells have Kumagai and Oba's correction, with r²SCAN's static permittivity (a mean of 11.7), and the two cells are aligned by the potential at the atoms farthest from the cores. A charge counts only where our own test finds its carriers bound to the defect, and not spread through the cell or along a core. A carrier that only a hybrid's own relaxation would trap is missed.", "search": "At the core the learned potential PET-OMat made 79 relaxations, from unlike sites and from random leaps. At each charge of the main search another learned potential relaxed 59 starts. DFT relaxed 19 structures: the lowest of those and some sites picked for their strain or bonding, and at other charges its own lowest and some with a bond opened. The perfect crystal was searched likewise, with 10 in DFT.", "known_errors": "This kind of calculation missed its small check against measurements. In Si, r²SCAN binds neutral O 44% and neutral B 90% more strongly than measured, and neutral Au 53% more weakly, though measurements average over sites. A weaker check of sites, mostly against images of nitride alloys, passed with 9 of 10: in eight cases in GaN, AlN and diamond (four from one experiment) r²SCAN puts the solute on the observed side of the core, as its size alone would, and in GaN it picks the dislocation that gathers more Al, but not the one that gathers more Mg. Binding energies in other hosts, and the charge levels, are unchecked. In 15 repeats, a cell with 1.8 times the atoms changed r²SCAN's binding by 0.025 eV (3%) on average, and by up to 0.08 eV (20%) for a charged dopant in GaAs. In 5, a longer line changed it by 0.016 eV (1%) on average. In 29 random cases, two searches from different seeds, one twice as wide and neither with exchanges of atoms, gave main values within 0.05 eV in 25. For a vacancy and an interstitial in SiC they differed by 0.6 and 0.7 eV (19 and 66%). In 6 cases the energy at some charge differed by over 0.1 eV, so the other charges and the levels are less sure. On 67 bindings in 14 semiconductors, r²SCAN in VASP differed by 0.024 eV (2%) on average, and at most by 0.18 eV (43%), for Cu in InP. That leaves out five in which VASP ended in another spin state, and those in which it gave no value. In 58 tests of r²SCAN, PBEsol and RPBE on small cells, these settings gave forces within 0.5% of those at 600 eV with the default cores.", "doubts": ["Some of these results are doubtful; see the notes after them."], "charge": {"at_the_core": 0, "in_the_perfect_crystal": 0}, "binding_energy_eV": {"r²SCAN": 1.13, "HSE06": 1.43, "dielectric-dependent r²SCAN hybrid": 1.24}, "agreement": "All find attraction. They span 0.30 eV, or 24% of their mean size.", "by_charge": {"+2": {"r²SCAN at the core": "leaves holes in a band", "r²SCAN in the perfect crystal": "leaves holes in a band"}, "+1": {"r²SCAN at the core": "leaves holes in a band", "r²SCAN in the perfect crystal": "not calculated"}, "0": {"r²SCAN at the core": "7 Si at 2.43–2.86 Å, 4.0 μB", "r²SCAN in the perfect crystal": "4 Si at 2.41–2.42 Å, 2.0 μB", "binding_eV": {"r²SCAN": 1.13, "HSE06": 1.43}}, "−1": {"r²SCAN at the core": "5 Si at 2.34–2.92 Å, 3.0 μB, but not stable while the clean core is neutral, so the core itself may hold these carriers", "r²SCAN in the perfect crystal": "4 Si at 2.39–2.42 Å, 3.0 μB"}, "−2": {"r²SCAN at the core": "leaves electrons in a band", "r²SCAN in the perfect crystal": "leaves electrons in a band"}}, "charge_levels": {"about": "Transitions between the charges that count, in eV above the perfect crystal's valence edge, so with no shallow, hydrogen-like ones. HSE06 has only the charges that r²SCAN makes stable, or nearly so, in or near its gap, at the core or in the crystal. The core's are given only within the window in which the clean core stays neutral, as judged by the clean array's bands and by opening a bond to trap two carriers.", "r²SCAN": {"crystal's_gap": 0.77, "in_the_perfect_crystal": {"0/−1": 0.77}, "window": [0.21, 0.34], "at_the_core": "none found", "binding_eV_with_the_Fermi_level_at_the_window's_ends": [1.13, 1.13]}, "HSE06": {"crystal's_gap": 1.15, "in_the_perfect_crystal": {"0/−1": 0.88}, "window": [0.23, 0.73], "at_the_core": "none found", "binding_eV_with_the_Fermi_level_at_the_window's_ends": [1.43, 1.43]}}, "by_place": {"about": "r²SCAN's binding at each unlike place that it relaxed, with the charge 0 there and in the perfect crystal. It leaves out 2 where the defect didn't hold that charge or the other dislocation changed, which may be lower.", "columns": ["x from the core's middle (Å)", "y", "the clean site's volume (% over the crystal's)", "nearest atoms", "binding (eV)"], "rows": [[-1.5, 1.8, -0.3, "7 Si at 2.43–2.86 Å, with 4 μB, for 2 in the crystal", 1.13], [-1.1, 1.0, 2.6, "7 Si at 2.39–2.73 Å", 0.99], [-1.4, 1.9, -0.3, "7 Si at 2.38–2.93 Å", 0.93], [0.0, 0.2, 1.1, "6 Si at 2.41–2.71 Å", 0.86], [-1.5, 2.9, -9.1, "6 Si at 2.20–2.70 Å", 0.37], [-9.8, 8.7, 0.2, "4 Si at 2.41–2.42 Å", 0.05, "between the dislocations"]]}, "structures_in_r²SCAN": {"about": "Of the main states. Atoms are given in Å from the guest, with z along the line, and at the core y normal to {111}. The crystal's nearest neighbours are 2.36 Å apart. A Löwdin charge depends on its basis, and suits only a comparison of the two places.", "clean_core": {"period_ang": 7.7, "in_7.70_ang_of_line": {"rings_of_3_4_5_or_7_atoms": {"5": 5, "7": 6}, "atoms_without_their_four_usual_neighbours": {}}, "shortest_and_longest_bonds_ang": {"Si–Si": [2.28, 2.54]}, "least_and_greatest_bond_angle_deg": [91, 138]}, "at_the_core": {"ang_from_the_core's_middle": 2.4, "side": "the extra half-plane's (compressed)", "clean_site's_Voronoi_volume_percent_over_the_crystal's": -0.3, "clean_site's_neighbours": {"Si": 4}, "electron's_potential_energy_at_the_clean_site_over_the_far_atoms'_eV": 0.26, "nearest_atoms": "7 Si at 2.43–2.86 Å", "ang_off_its_site": 1.0, "host_atoms_that_moved_over_0.3_bonds": 0, "Lowdin_charge_e": 0.72, "moment_added_to_the_cell_muB": 4.0, "guest's_Hirshfeld_moment_muB": 3.5, "atoms": ["Cr 0.00 0.00 0.00", "Si 0.98 -1.42 1.71", "Si -0.46 1.42 1.95", "Si -0.12 1.72 -1.78", "Si 2.20 1.47 -0.55", "Si -0.83 -2.54 0.74", "Si -2.28 0.67 -1.50", "Si -1.90 -1.68 -1.30", "Si -2.55 0.56 2.28", "Si 3.38 0.75 1.39", "Si 3.20 -1.57 1.19", "Si -2.18 -1.79 2.53", "Si -3.60 1.37 0.33", "Si 0.55 0.98 -3.85", "Si 0.47 0.88 3.99", "Si -0.91 -2.50 -3.27", "Si 0.92 -1.28 -3.92"]}, "in_the_perfect_crystal": {"nearest_atoms": "4 Si at 2.41–2.42 Å", "ang_off_its_site": 0.0, "host_atoms_that_moved_over_0.3_bonds": 0, "Lowdin_charge_e": 0.72, "moment_added_to_the_cell_muB": 2.0, "guest's_Hirshfeld_moment_muB": 2.75, "relaxation_volume_from_the_cell's_pressure_ang3": 3.4, "atoms": ["Cr 0.00 0.00 0.00", "Si 1.14 -0.81 1.97", "Si 1.14 -0.81 -1.97", "Si 0.00 2.41 0.00", "Si -2.28 -0.81 0.00", "Si 0.00 0.00 3.86", "Si 0.00 0.00 -3.86", "Si -1.12 3.15 1.93", "Si -3.34 0.00 1.93", "Si -1.12 3.15 -1.93", "Si -3.34 0.00 -1.93", "Si 2.23 3.15 0.00", "Si 3.35 0.00 1.93", "Si -2.23 -3.16 0.00", "Si 3.35 0.00 -1.93", "Si 1.12 -3.16 1.93", "Si 1.12 -3.16 -1.93"]}}, "notes_on_the_results": {"doubts": ["In r²SCAN the clean cell would itself take up charge at that Fermi level, so the neutral line isn't the true reference there."]}, "run_times": ["r²SCAN relaxation of the host alone in the dipole's cell, with a search for lower electronic states, in our DFT code (576 atoms): 521 s on 32 vCPUs (Intel Xeon).", "a search of a defect's sites and shapes, with the learned potential PET-OMat, 2 runs (576 atoms): 249 to 634 s each on 16 vCPUs (AMD EPYC).", "r²SCAN relaxation of the defect in the dipole's cell, with a search for lower electronic states, in our DFT code, 19 runs (576 atoms): 47 to 196 s each on one H100.", "relaxations with a learned potential, and not DFT, 9 runs (576 atoms): 4 to 15 s each on one shared H100.", "r²SCAN relaxation of the host after the guest has left, in the dipole's cell, with a search for lower electronic states, in our DFT code, 2 runs (576 atoms): 26 to 30 s each on one H100.", "HSE06 single point of the defect in the dipole's cell, with a search for lower electronic states, in our DFT code, 2 runs (576 atoms): 126 to 138 s each on one H100.", "HSE06 single point of the host alone in the dipole's cell, with a search for lower electronic states, in our DFT code (576 atoms): 46 s on one H200.", "r²SCAN relaxation of carriers that the clean core traps, in the dipole's cell, with a search for lower electronic states, in our DFT code, 2 runs (576 atoms): 480 to 506 s each on 32 vCPUs (AMD EPYC).", "dielectric-dependent r²SCAN hybrid single point of the defect in the dipole's cell, with a search for lower electronic states, in our DFT code (576 atoms): 132 s on one H100.", "dielectric-dependent r²SCAN hybrid single point of the host alone in the dipole's cell, with a search for lower electronic states, in our DFT code (576 atoms): 60 s on one H200.", "r²SCAN relaxation of the host alone in the perfect supercell, with a search for lower electronic states, in our DFT code (576 atoms): 321 s on 32 vCPUs (AMD EPYC).", "r²SCAN relaxation of the defect in the perfect supercell, with a search for lower electronic states, in our DFT code, 10 runs (576 atoms): 45 to 142 s each on one H100.", "HSE06 single point of the defect in the perfect supercell, with a search for lower electronic states, in our DFT code, 2 runs (576 atoms): 64 to 73 s each on one H100.", "HSE06 single point of the host alone in the perfect supercell, with a search for lower electronic states, in our DFT code (576 atoms): 47 s on one H100.", "dielectric-dependent r²SCAN hybrid single point of the defect in the perfect supercell, with a search for lower electronic states, in our DFT code (576 atoms): 166 s on one H100.", "dielectric-dependent r²SCAN hybrid single point of the host alone in the perfect supercell, with a search for lower electronic states, in our DFT code (576 atoms): 56 s on one H200."]}